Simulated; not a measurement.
{"formula": "Ce3ONSe2", "space_group": "C2/m", "property": "effective masses", "method": {"name": "r²SCAN without spin–orbit coupling or phonons, as the bare bands' conductivity masses, averaged over each edge's carriers at 300 K", "program": "The DFT code and BoltzTraP2 26.3.1", "known_error": "We have no test on magnets or on bands as narrow as its holes', whose masses depend strongly on the functional, and whose real carriers often hop as small polarons."}, "notes": ["A carrier's mass is the harmonic mean over directions.", "The distance to the next band is the least at one k-point, among the states within 0.1 eV of the edge.", "The masses are averaged over magnetic domains.", "A density-of-states mass is that of one band with both spins which would hold as many carriers.", "The moments are held in their order, which a real crystal may have lost at 300 K. Another order, even of nearly the same energy, can halve or double a heavy mass.", "Values are capped at 50 mₑ. A heavier mass is only rough, and the interpolation's noise can make it far too light.", "Coordinates of k are in the reciprocal axes of the conventional cell.", "The remaining notes are on the crystal's structure and ground state.", "r²SCAN leaves the 4f electron of trivalent Ce at the Fermi level, which can make an insulator a metal. A partly filled 4f shell has several states in r²SCAN, and a calculation can end in one that is up to 0.1 eV per atom above the lowest.", "Beside the open 4f shell of trivalent Ce, Eu or Yb, the gap in r²SCAN usually opens at the 4f levels, and was 4 to 8 times too narrow in our tests on five oxides.", "r²SCAN can choose the wrong magnetic order, or give one to a crystal that really has none."], "caution": "Some of these results are doubtful; see the notes after them.", "structure": {"cell": {"a": 15.909, "b": 4.089, "c": 9.806, "beta": 91.86}, "sites": [["Ce", "4i", 0.0222, 0, 0.2779], ["Ce", "4i", 0.2116, 0, 0.6729], ["Ce", "4i", 0.3869, 0, 0.0437], ["O", "4i", 0.4764, 0, 0.8506], ["N", "4i", 0.1098, 0, 0.8215], ["Se", "4i", 0.2015, 0, 0.1581], ["Se", "4i", 0.384, 0, 0.4981]], "relaxed_in": "r²SCAN", "starting_structure": "a guess, made by putting other elements into another crystal's structure, and relaxing or resizing it with learned potentials"}, "values": {"electron_mass_mₑ": 2.1, "electron_masses_by_direction_mₑ": {"along b": 1.4, "at 17° from [101]": 2.8, "at 9° from [10−1]": 3.0}, "electron_density_of_states_mass_mₑ": 1.9, "effective_density_of_conduction_states_at_300_K_per_cm3": 6.7e+19, "conduction_bottom_at": "zone-boundary point k = (1, 0, 0)", "distance_to_the_next_conduction_band_of_its_spin_eV": 0.18, "distance_to_the_conduction_bottom_of_the_other_spin_eV": 0.1, "hole_mass_mₑ": 37, "hole_masses_by_direction_mₑ": {"along b": 19, "at 20° from the normal to the bc plane": 50, "at 20° from c": "over 50"}, "hole_density_of_states_mass_mₑ": 15, "effective_density_of_valence_states_at_300_K_per_cm3": 1.5e+21, "valence_top_at": "near k = (0.01, 0.37, −0.32)", "distance_to_the_next_valence_band_of_its_spin_eV": 0.0, "distance_to_the_valence_top_of_the_other_spin_eV": 2.05}, "ground_state": {"method": "r²SCAN", "program": "dft", "energy_above_hull_meV_per_atom": 2, "magnetic_order": "ferromagnetic", "kind_of_order_is_decided_in_this_method": false}, "notes_on_the_results": {"notes": ["Holes, whose edge lies at a point near k = (0.01, 0.37, −0.32): 18.6 mₑ along b, 49.7 at 20° from the normal to the bc plane and 130 at 20° from c, with a harmonic mean of 36.8. Their density-of-states mass, that of one band with both spins which would hold as many carriers as all their valleys do, is 15.0 mₑ. At the edge's own wavevector, the next band of its spin lies 0.05 eV lower. Among the states within 0.1 eV of the edge, that vertical distance falls to zero. The other spin's edge lies about 2.05 eV lower.", "HSE06 puts the valence top at Γ, so the holes' masses may differ from these.", "The gap of these bands, 0.10 eV, is well under HSE06's, 1.49, so their edges may be other states than the real ones, or have other shapes.", "The conduction band may be cerium's 4f, which r²SCAN misplaces.", "The remaining notes are on the crystal's structure and ground state.", "One structure of this formula that might lie lower, Ce₃ONSe₂ (from the Materials Project, space group Cm, with 21 atoms in its primitive cell), went uncalculated, so the energy above the hull may be too low.", "The magnetic order is undecided, since an order that lay near or below parallel spins in rougher runs has no final run on this structure.", "A distortion to a lower symmetry shifts atoms by up to 0.01 Å, which is averaged out in the structure that is given."]}, "run_times": {"this_property": ["r²SCAN single point with band energies, 6 runs (14 atoms, 135 k-points, spin-polarised): from 79 s (bands at 1 k-point) to 2.8 min (bands at 268 k-points) on 16 vCPUs (Intel Xeon), summing to 14 min.", "BoltzTraP2, band interpolation and Boltzmann transport (14 atoms, 11 bands, 625 irreducible k-points): 17 s on 4 vCPUs (AMD EPYC).", "Together these used 3.7 vCPU-hours."]}}